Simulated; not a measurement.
{"formula": "Sr2Ta2O7", "space_group": "Cmcm", "property": "core-level binding energy in X-ray photoemission", "of": {"line": "Ta 4f7/2"}, "method": {"name": "HSE06 without the valence electrons' spin–orbit coupling, with a core electron taken out of one atom in a supercell of 88 atoms, and the valence electrons relaxed (ΔSCF)", "program": "dft", "known_error": "In our tests without moments, this calculation in HSE06 put 15 measured lines of elements past Ti too low by 0.4 to 2.8 eV, so only differences between one element's crystals should be set against measurements."}, "notes": ["The hole leaves the supercell charged. The DFT code adds 0.44 eV for its periodic images, with the electrons' permittivity of 3.9 to 4.2 that it gives in r²SCAN.", "Counted from the valence band's top, an energy tells as much of that top as of the atom's charge, and a spectrum that is counted from the Fermi level would lie higher.", "By the DFT code's own estimate, its PAW data for the atom with the hole could move these energies by up to 0.25 eV.", "The sites of Ta are numbered as the structure lists them, and a value without a site is the mean over its atoms.", "The energies are the calculation's own, with no measured line to set their scale. In the supercell, the DFT code's search for a lower state of the electrons was off. Satellites, vibrations and surfaces are left out.", "The remaining notes are on the crystal's structure and ground state.", "In a wide-gap oxide of Ti, V, Nb, Ta, Mo or W, the gap in r²SCAN is typically 0 to 15% below the measured edge of absorption, by our tests."], "structure": {"cell": {"a": 3.958, "b": 27.316, "c": 5.702}, "sites": [["Sr", "4c", 0, 0.2865, 0.25], ["Sr", "4c", 0, 0.5533, 0.25], ["Ta", "4c", 0, 0.1597, 0.25], ["Ta", "4c", 0, 0.945, 0.25], ["O", "4a", 0, 0, 0], ["O", "4c", 0, 0.453, 0.25], ["O", "4c", 0, 0.6493, 0.25], ["O", "8f", 0, 0.0992, 0.0079], ["O", "8f", 0, 0.2063, 0.0119]], "relaxed_in": "r²SCAN", "starting_structure": "a calculated one from the Materials Project"}, "values": {"binding_energy_from_the_valence_band_top_eV": 22.75, "binding_energy_from_the_valence_band_top_by_site_eV": {"Ta1": 22.61, "Ta2": 22.89}, "counted_from": "the valence band's top"}, "ground_state": {"method": "r²SCAN", "program": "dft", "energy_above_hull_meV_per_atom": 0, "magnetic_order": "none"}, "notes_on_the_results": {"notes": ["The same calculation in plain r²SCAN gives a mean of 23.86 eV. Part of that difference is the core's own, and alike in all of the element's crystals."]}, "run_times": {"this_property": ["HSE06 single point (22 atoms, 16 k-points): 12 s on 16 vCPUs (AMD EPYC).", "r²SCAN DFPT permittivity and Born charges with their ground state (22 atoms, 40 k-points, further k-points of its own for the field's response): 14 s on 16 vCPUs (AMD EPYC).", "pydefect, image-charge correction: 2 s on 4 vCPUs (AMD EPYC).", "HSE06 ΔSCF core-level binding energy from a ground state and a spin-polarised core-hole run, 2 runs (88 atoms, 4 k-points): 26 to 27 min each on 32 vCPUs (Intel Xeon).", "r²SCAN single point (22 atoms, 16 k-points): 20 s on 4 vCPUs (Intel Xeon).", "r²SCAN ΔSCF core-level binding energy from a ground state and a spin-polarised core-hole run, 2 runs (88 atoms, 4 k-points): 46 to 50 s each on 16 vCPUs (AMD EPYC).", "Together these used 29 vCPU-hours."]}}